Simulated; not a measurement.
{"formula": "In2S3", "space_group": "I4_1/amd", "property": "point defect", "of": {"defect": "In on S's site", "site": ["S", "16h", 0, 0.0118, 0.0778]}, "method": {"name": "r²SCAN supercell at one k-point, searched from several starting structures in PBEsol, corrected for its size, and set against HSE06's band edges", "program": "VASP 6.6.1, with our DFT code for the band edges and the permittivity, and pydefect 0.10.1 for the correction", "known_error": "This sort of defect wasn't checked systematically, but donors' levels deeper than 0.1 eV were 0.4 eV from measured ones on average, and anion vacancies' 0.6 eV; formation energies were 0.5 eV off for Schottky and Frenkel pairs, nearly all in halides, and a like calculation of neutral oxygen vacancies was 0.8 eV off."}, "notes": ["The remaining notes are on the crystal's structure and ground state.", "The gap in r²SCAN is typically 20 to 30% too narrow, by our tests."], "caution": "Some of these results are doubtful; see the notes after them.", "structure": {"origin_choice": 2, "cell": {"a": 7.678, "c": 32.653}, "sites": [["In", "8c", 0, 0, 0], ["In", "8e", 0, 0.25, 0.2045], ["In", "16h", 0, 0.018, 0.6679], ["S", "16h", 0, 0.0066, 0.7493], ["S", "16h", 0, 0.0118, 0.0778], ["S", "16h", 0, 0.0217, 0.4129]], "relaxed_in": "r²SCAN", "starting_structure": "a measured one from the Crystallography Open Database"}, "values": {"host_band_gap_eV": 1.87, "stable_charges": [3, 2, 1, 0], "further_charges_may_be_stable": true, "transition_levels": [{"charges": "+3/+2", "above_valence_band_eV": 1.72, "below_conduction_band_eV": 0.15, "kind": "shallow donor"}, {"charges": "+2/+1", "above_valence_band_eV": 1.8, "below_conduction_band_eV": 0.07, "kind": "shallow donor"}, {"charges": "+1/0", "above_valence_band_eV": 1.85, "below_conduction_band_eV": 0.02, "kind": "shallow donor"}], "formation_energy_with_fermi_level_at_valence_band_top_eV": {"+3": -3.6, "+2": -1.89, "+1": -0.09, "0": 1.76}, "formation_energy_with_fermi_level_in_mid_gap_eV": null, "growth_for_these_energies": {"favours_the_defect": "most", "chemical_potentials_from_elements_at_0_K_eV": {"In": -0.38, "S": -1.03}, "in_equilibrium_with": ["solid InS from the Materials Project"]}, "opposite_growth": {"chemical_potentials_from_elements_at_0_K_eV": {"In": -1.92, "S": 0.0}, "in_equilibrium_with": ["elemental S"], "adds_to_formation_energy_eV": 2.57}}, "ground_state": {"method": "r²SCAN", "program": "our DFT code", "energy_above_hull_meV_per_atom": 0, "magnetic_order": "none"}, "notes_on_the_results": {"notes": ["Charges from +3 to −3 were calculated, in a supercell of 80 atoms whose images lie 10.9 Å apart. There, at one mean-value k-point, away from Γ, VASP relaxed 25 defect structures with PBEsol, and then, with r²SCAN, the best at each charge that the defect held. A relaxation stops, often at its first step in the second functional, once it is predicted to gain under 4 meV more in the first or 8 meV in the second, and that gain is counted. One that runs out of steps may have up to 50 meV left. The size correction (after Kumagai and Oba) uses a static permittivity of 12.2 to 12.8 by axis. Of three sites it is on the one that is lowest at a charge of −3, by 0.03 and 0.32 eV in PBEsol. Its other charges were started only there, and on another site its levels may differ.", "Aligned by the mean electrostatic potential, HSE06's valence-band top lies 0.39 eV below r²SCAN's, and its conduction-band bottom 0.08 eV above r²SCAN's, whose gap is 1.40 eV with the supercell's settings. Unless it is said below, a deep level stays put while those edges move, so its depth changes by that edge's shift.", "The level (+3/+2) is shallow: no deeper state of its electron was found by a search that began in PBEsol, and a hydrogen-like model with a calculated band mass of 0.2 free-electron masses binds it by roughly 0.15 eV. The level (+2/+1) is shallow: no deeper state of its electron was found by a search that began in PBEsol, and a hydrogen-like model with a calculated band mass of 0.2 free-electron masses binds it by roughly 0.069 eV. The level (+1/0) is shallow: no deeper state of its electron was found by a search that began in PBEsol, and a hydrogen-like model with a calculated band mass of 0.2 free-electron masses binds it by roughly 0.017 eV.", "At a charge of +3, it has 3 S at 2.80 to 2.86 Å, where S had 3 In at 2.55 Å (of which 3 In are now 4.07 to 4.37 Å away), and lies 1.8 Å off the site.", "At a charge of +1 it or the atoms near it can rearrange, but the best such structure that was found misses being stable by 0.04 eV where it comes nearest: it has 2 S at 2.77 Å and 1 In at 3.29 Å, where S had 3 In at 2.55 Å (of which 2 In are now 3.93 to 4.03 Å away), and lies 1.9 Å off the site, and one In atom has moved 1.0 Å towards the defect's site.", "A separate search, for the crystal's doping limits, found this defect lower, with a formation energy at the valence-band top of −5.06 eV at a charge of +5 and −4.07 eV at +4, though perhaps on another site. So a stable charge or a level may be missing or wrong here.", "These numbers aren't settled, and are only for information. In mid-gap the formation energy came out at −0.80 eV.", "With the Fermi level at the valence-band top, the formation energy is 7.43 eV at a charge of −2 and 9.88 eV at −3. By these runs those charges are never stable, and in a larger cell the defect may not keep them.", "With the Fermi level less than 1.20 eV above the valence-band top its energy is below zero, so it would form until it had pushed the Fermi level back.", "No charge more positive than +3 was calculated, though it may reach one, so a level may be missing, and the formation energy too high. Only the nearest neighbours are listed, so longer bonds may be left out."]}, "run_times": {"this_property": ["Our DFT code, r²SCAN single point (40 atoms, 9 k-points): 25 s on 4 vCPUs (Intel Xeon Platinum 8259CL).", "Our DFT code, HSE06 single point with band energies (40 atoms, 9 k-points, bands at 1 k-point): 75 s on 32 vCPUs (AMD EPYC).", "Our DFT code, r²SCAN single point with band energies (40 atoms, 25 k-points, bands at 4 k-points): 55 s on 4 vCPUs (Intel Xeon Platinum 8259CL).", "Our DFT code, r²SCAN DFPT Γ-point phonons, permittivity and Born charges with their ground state (40 atoms, 25 k-points, further k-points of its own for the field's response): 10 s on one H100 GPU.", "pydefect, finite-size charge corrections, 29 runs: 2 to 4 s each on 4 vCPUs (AMD EPYC), summing to 84 s.", "Its runs, timed or not, include those on the perfect crystal, and any on an element, but not those behind its hull of competing phases."]}}